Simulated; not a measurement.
{"formula": "TlCuMnBr6", "space_group": "P312", "property": "relaxed structure and formation energy", "method": {"name": "r²SCAN+U+rVV10 (U = 1.7 eV on Mn)", "program": "our DFT code", "known_error": "On oxides and halides with a U in our tests, it missed measured formation enthalpies by 0.03 eV per atom and volumes by 2% on average. Its competing phases and elements may have used any of our builds. Put on one zero, their energies agreed within 0.13 meV per atom in nine of ten, but about one magnetic run in fifty ended in another state."}, "notes": ["A learned potential took the relaxation's first steps, and DFT finished it. No distortion of lower symmetry was looked for, except any that an order of spins or orbitals brings, so the crystal may be unstable against one.", "The values with spin–orbit coupling rest on a further run, with no atom moved and the spins started along c. All the others leave it out. In our tests on six compounds, our DFT code and VASP differed by 0.01 eV per atom on average in the coupling's effect on the formation energy.", "The hull is built from a list of measured and predicted phases of these elements, in the same method. Most of those were relaxed by a learned potential and then loosely by DFT, which in a few left the potential's cell as it was.", "The energies of the metals with a U, and of O₂, F₂ and Cl₂, each have a shift that is fitted to measured formation enthalpies.", "The states at the Fermi level are averaged over about 0.1 eV.", "The formation energy is relative to hcp Tl, fcc Cu, Mn's fitted energy and solid Br₂.", "Our list of phases has no other structure of this formula, so none was compared.", "r²SCAN binds monovalent Cu in halides too weakly against divalent Cu and the metal, by 0.3 to 0.5 eV for each Cu atom in our tests against measurement. So it makes the real CuCl, CuBr and CuI unstable, and halides with less Cu too stable.", "r²SCAN+U+rVV10 can choose the wrong magnetic order, or give one to a crystal that really has none."], "caution": "Some of these results are doubtful; see the notes after them.", "structure": {"cell": {"a": 6.69, "c": 6.292}, "sites": [["Tl", "1a", 0, 0, 0], ["Cu", "1d", "1/3", "2/3", 0.5], ["Mn", "1f", "2/3", "1/3", 0.5], ["Br", "6l", 0.3502, -0.0112, 0.2642]], "relaxed_in": "r²SCAN+U+rVV10 (U = 1.7 eV on Mn)", "before_relaxation": {"source": "a calculated one from the Alexandria database", "space_group": "P312", "cell": {"a": 6.741, "c": 7.137}, "sites": [["Tl", "1a", 0, 0, 0], ["Cu", "1d", "1/3", "2/3", 0.5], ["Mn", "1f", "2/3", "1/3", 0.5], ["Br", "6l", 0.3801, 0.0074, 0.2946]]}}, "values": {"formation_energy_eV_per_atom": -0.731, "energy_above_hull_meV_per_atom": 70, "band_gap_eV": 0.0, "states_at_fermi_level_per_eV_per_atom": 0.29, "unenhanced_sommerfeld_coefficient_mJ_per_K2_per_mol_of_atoms": 0.68, "density_g_per_cm3": 5.46, "volume_Å3_per_atom": 27.1, "magnetic_order": "ferromagnetic", "kind_of_order_is_decided_in_this_method": true, "net_moment_μB_per_formula_unit": 5.15, "formation_energy_with_spin_orbit_eV_per_atom": -0.717, "band_gap_with_spin_orbit_eV": 0.0, "states_at_fermi_level_with_spin_orbit_per_eV_per_atom": 0.28, "dimensions_of_bonding": 3, "is_polar": false, "nearest_neighbours_Å": {"Cu–Br": 2.57, "Mn–Br": 2.67, "Tl–Br": 2.9}, "neighbours": {"Tl": "6 Br at 2.90 Å [TlBr₆ octahedron]", "Cu": "6 Br at 2.57 Å [CuBr₆ octahedron, angles 87 to 93°]", "Mn": "6 Br at 2.67 Å [MnBr₆ octahedron, angles 83 to 93°]", "Br": "1 Cu at 2.57 Å, 1 Mn at 2.67 Å and 1 Tl at 2.90 Å"}, "shortest_distances_of_other_pairs_Å": {"Cu–Mn": 3.86}, "lowest_mixture_of_other_formulas": [{"formula": "CuBr2", "space_group": "C2/m", "share_of_atoms": 0.333, "formation_energy_eV_per_atom": -0.422, "structure_is_from": "the Materials Project"}, {"formula": "TlMnBr3", "space_group": "Pnma", "share_of_atoms": 0.278, "formation_energy_eV_per_atom": -1.159, "structure_is_by_analogy": true}, {"formula": "TlBr3", "space_group": "C2/m", "share_of_atoms": 0.222, "formation_energy_eV_per_atom": -0.577, "structure_is_by_analogy": true}, {"formula": "MnBr2", "space_group": "P-3m1", "share_of_atoms": 0.167, "formation_energy_eV_per_atom": -1.259, "structure_is_from": "the Materials Project"}], "energy_above_that_mixture_meV_per_atom": 70}, "notes_on_the_results": {"notes": ["Through its 6 Br, Tl shares corners with 6 Cu and 6 Mn. Through its 6 Br, Cu shares edges with 3 Mn, and corners with 6 Tl. Through its 6 Br, Mn shares edges with 3 Cu, and corners with 6 Tl.", "Occupations of the d shells' natural orbitals, out of 1 for each spin, with U = 1.7 eV on Mn: Mn, majority 1.00 × 3, 0.99 × 2 and minority 0.11 × 2, 0.03 × 2, 0.02.", "The electrons with a U may settle in several states, and this is the lowest that a search found in this cell.", "It has no gap, as the valence and conduction bands overlap, by at least 0.44 eV.", "With spin–orbit coupling it has no gap, as the valence and conduction bands, of both spins together, overlap by at least 0.32 eV. Without it there is none, as they overlap by at least 0.30 eV. The two overlaps come from different k-points, so a change in them needn't all be the coupling's.", "The crystal comes out as a metal with its U, which suits insulators: a U favours moments, and an order of charges or orbitals that would open a gap can be missed."]}, "run_times": {"relaxation_and_ground_state": ["The learned potential PET-OMat, first guess at the structure, which DFT may not use (9 atoms): 7 s on 4 vCPUs (AMD EPYC).", "Our DFT code, r²SCAN+U+rVV10 single point, 15 runs (9 atoms, spin-polarised): from 11 s (3×3×3 k-mesh, light settings) to 66 s (4×4×4 k-mesh) on 4 vCPUs (Intel Xeon), summing to 8.6 min.", "Our DFT code, r²SCAN+U+rVV10 single point, 18 runs (spin-polarised): from 6 s (9 atoms, 180 k-points, light settings) to 92 s (18 atoms, 256 k-points) on 16 vCPUs, summing to 8.2 min.", "Our DFT code, r²SCAN+U+rVV10 search for the lowest filling of the orbitals, 2 runs (9 atoms, 12 k-points, spin-polarised, light settings): 28 to 50 s each on 4 vCPUs (Intel Xeon).", "Our DFT code, r²SCAN+U+rVV10 relaxation, 2 runs (9 atoms, spin-polarised): 38 s (192 k-points, 4 steps) and 67 s (150 k-points, 12 steps) on 16 vCPUs (Intel Xeon).", "Our DFT code, r²SCAN+U+rVV10 single point with band energies, 3 runs (9 atoms, 8×8×8 k-mesh, spin-polarised): from 11 s (bands at 42 k-points) to 33 s (bands at 135 k-points) on 16 vCPUs, summing to 67 s.", "Our DFT code, r²SCAN+U+rVV10 single point with density of states (9 atoms, 96 k-points, 768-point k-mesh for the density of states, spin-polarised): 31 s on 16 vCPUs (Intel Xeon).", "Our DFT code, r²SCAN+U+rVV10+SOC single point with density of states (9 atoms, 96 k-points, 768-point k-mesh for the density of states): 24 s on 16 vCPUs (AMD EPYC).", "Our DFT code, r²SCAN+U+rVV10+SOC single point with band energies (9 atoms, 96 k-points, bands at 15 k-points): 26 s on 16 vCPUs (Intel Xeon).", "Together these used 4.0 vCPU-hours."]}}